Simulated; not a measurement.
{"formula": "CsAc(TeO3)2", "space_group": "C2/c", "property": "relaxed structure and formation energy", "method": {"name": "r²SCAN", "program": "our DFT code", "known_error": "On oxides and halides in our tests, it missed measured formation enthalpies by 0.07 eV per atom and volumes by 1% on average."}, "notes": ["A learned potential took the relaxation's first steps, and DFT finished it. No distortion of lower symmetry was looked for, except any that an order of spins or orbitals brings, so the crystal may be unstable against one.", "The values with spin–orbit coupling rest on a further run, with no atom moved. All the others leave it out. In our tests on six compounds, our DFT code and VASP differed by 0.01 eV per atom on average in the coupling's effect on the formation energy.", "The hull is built from a list of measured and predicted phases of these elements, in the same method. Most of those were relaxed by a learned potential and then loosely by DFT, which in a few left the potential's cell as it was.", "A label such as O1 counts that element's sites, in the structure's order.", "The formation energy is relative to bcc Cs, fcc Ac, trigonal Te and O₂ molecules.", "Our list of phases has no other structure of this formula, so none was compared.", "Actinium has no stable isotope, so this crystal is radioactive.", "The gap in r²SCAN is typically 20 to 30% too narrow, by our tests."], "structure": {"cell": {"a": 9.234, "b": 11.583, "c": 8.088, "beta": 104.56}, "sites": [["Cs", "4e", 0, 0.1703, 0.25], ["Ac", "4e", 0, 0.5641, 0.25], ["Te", "8f", 0.2009, 0.1175, 0.8238], ["O", "8f", 0.0921, 0.3908, 0.0689], ["O", "8f", 0.1814, 0.2688, 0.7439], ["O", "8f", 0.2247, 0.0329, 0.6368]], "relaxed_in": "r²SCAN", "before_relaxation": {"source": "a calculated one from the Alexandria database", "space_group": "C2/c", "cell": {"a": 9.343, "b": 11.683, "c": 8.189, "beta": 105.09}, "sites": [["Cs", "4e", 0, 0.176, 0.25], ["Ac", "4e", 0, 0.5686, 0.25], ["Te", "8f", 0.2015, 0.1131, 0.8218], ["O", "8f", 0.0906, 0.3924, 0.069], ["O", "8f", 0.1778, 0.2645, 0.7391], ["O", "8f", 0.2258, 0.0259, 0.6372]]}}, "values": {"formation_energy_eV_per_atom": -1.986, "energy_above_hull_meV_per_atom": 9, "cohesive_energy_eV_per_atom": 4.57, "band_gap_eV": 3.77, "gap_is_direct": false, "least_direct_gap_eV": 3.84, "density_g_per_cm3": 5.64, "volume_Å3_per_atom": 20.93, "magnetic_order": "none", "formation_energy_with_spin_orbit_eV_per_atom": -1.974, "band_gap_with_spin_orbit_eV": 3.76, "least_direct_gap_with_spin_orbit_eV": 3.83, "dimensions_of_bonding": 3, "is_polar": false, "nearest_neighbours_Å": {"Te–O": 1.86, "Ac–O": 2.56, "Cs–O": 3.01}, "neighbours": {"Cs": "8 O at 3.01 to 3.66 Å and 4 Te (2 at 3.79 and 2 at 3.85 Å) [2 more O at 4.09 Å]", "Ac": "8 O at 2.56 to 2.74 Å", "Te": "3 O (2 at 1.86 and 1 at 1.89 Å) and 2 Cs at 3.79 and 3.85 Å", "O1": "1 Te at 1.89 Å, 2 Ac at 2.56 and 2.74 Å and 1 Cs at 3.16 Å", "O2": "1 Te at 1.86 Å, 1 Ac at 2.57 Å and 1 Cs at 3.01 Å", "O3": "1 Te at 1.86 Å, 1 Ac at 2.72 Å and 2 Cs at 3.41 and 3.66 Å"}, "lowest_mixture_of_other_formulas": [{"formula": "Ac2(TeO3)3", "space_group": "P-1", "share_of_atoms": 0.7, "formation_energy_eV_per_atom": -2.159, "structure_is_by_analogy": true}, {"formula": "Cs2TeO3", "space_group": "P321", "share_of_atoms": 0.3, "formation_energy_eV_per_atom": -1.614, "structure_is_from": "the Materials Project"}], "energy_above_that_mixture_meV_per_atom": 9}, "notes_on_the_results": {"notes": ["Through its 8 O, Ac shares edges with 2 Ac and 2 Te, and corners with 4 Te. Through its 3 O, Te shares an edge with 1 Ac, and corners with 2 Ac. That count leaves out Cs.", "No moments survive from a start with parallel spins.", "The band gap is indirect, from the zone-boundary point k = (0, 1, 0) to a point near k = (0.36, 0.08, −0.43). The least direct gap lies at a point near k = (0, 0.78, 0). Here k is in the reciprocal axes of the conventional cell."]}, "run_times": {"relaxation_and_ground_state": ["The learned potential PET-MAD, first guess at the structure, which DFT may not use (20 atoms): 18 s on 4 vCPUs (AMD EPYC).", "Our DFT code, r²SCAN single point, 2 runs (20 atoms): 30 s (18 k-points) and 1.7 min (3×3×3 k-mesh, spin-polarised) on 4 vCPUs (Intel Xeon).", "Our DFT code, r²SCAN single point (20 atoms, 96 k-points): 21 s on 16 vCPUs (Intel Xeon).", "Our DFT code, r²SCAN relaxation (20 atoms, 3×3×3 k-mesh, 8 steps): 98 s on 16 vCPUs (Intel Xeon).", "Our DFT code, r²SCAN single point with band energies, 3 runs (20 atoms, 3×3×3 k-mesh): from 15 s (bands at 34 k-points) to 34 s (bands at 74 k-points) on 16 vCPUs (Intel Xeon), summing to 71 s.", "Our DFT code, r²SCAN+SOC single point with band energies (20 atoms, 18 k-points, bands at 13 k-points): 2.2 min on 16 vCPUs (Intel Xeon).", "Together these used 97 vCPU-minutes."]}}